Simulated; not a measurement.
{"formula": "PrB6", "space_group": "Pm-3m", "property": "relaxed structure and ground state", "method": {"name": "optB86b-vdW", "program": "VASP 6.6.1", "in_general": "The crystal is relaxed with density functional theory in VASP, a plane-wave PAW code, using optB86b-vdW, a nonlocal van der Waals functional, with spin. DFT starts from a learned potential's guess (PET-MAD or PET-OMat) where that lies near the starting structure, and from the starting structure too where the guess goes far. A few collinear magnetic orders are tried wherever a moment survives, and the relaxation keeps the starting symmetry unless such an order lowers it. All this is at 0 K, for perfectly ordered crystals, without zero-point energy, spin–orbit coupling or a Hubbard U. VASP gives the energies, forces and stresses, and our own optimiser moves the atoms and the cell, with the stress corrected for the finite cutoff.", "caveats": ["Holding 4f in the core can leave false steps in formation energy against La and Lu, which keep it in the valence. We haven't measured them in optB86b-vdW. A frozen 4f shell overstates the lanthanides' contraction. In our r²SCAN tests against measured cells, insulators' volumes were typically 2% too large with Pr or Nd and 1 to 2% too small with Dy to Tm, against 0.5% too large with Y, La or Lu.", "Our PAW files hold the 4f electrons of Pr in the core, as those of a trivalent ion, so its 4f moments and levels are left out unless a method treats that shell by name."]}, "notes": ["Pr is calculated as trivalent, with its 4f electrons held in the core, so their moment and levels are left out.", "Holding 4f in the core can leave false steps in formation energy against La and Lu, which keep it in the valence. We haven't measured them in optB86b-vdW. A frozen 4f shell overstates the lanthanides' contraction. In our r²SCAN tests against measured cells, insulators' volumes were typically 2% too large with Pr or Nd and 1 to 2% too small with Dy to Tm, against 0.5% too large with Y, La or Lu."], "values": {"volume_Å3_per_atom": 10.13, "density_g_per_cm3": 4.82, "formation_energy_eV_per_atom": -0.497, "band_gap_eV": 0.0, "magnetic_order_without_4f_moments": "none"}, "structure": {"cell": {"a": 4.139}, "sites": [["Pr", "1a", 0, 0, 0], ["B", "6f", 0.1994, 0.5, 0.5]], "relaxed_in": "optB86b-vdW", "starting_structure": "a measured one from the Crystallography Open Database", "before_relaxation": {"space_group": "Pm-3m", "cell": {"a": 4.121}, "sites": [["Pr", "1a", 0, 0, 0], ["B", "6f", 0.207, 0.5, 0.5]]}}, "measured": ["Measured at an unlisted temperature: a = 4.121 Å (Wyckoff, The Structure of Crystals, supplement to the second edition, 1935; COD 5910067). Cells that old were often given in kX units, and so may be 0.2% too short. The relaxed volume is 1.3% larger. In the measured cell, the relaxed fractional coordinates put every atom within 0.04 Å of its measured place."], "notes_on_the_results": {"notes": ["Relaxed PrB₆: space group Pm-3m, 7 atoms in the primitive cell, 10.13 Å³ per atom, 4.82 g/cm³", "Neighbours: Pr has 24 B at 3.04 Å. B has 5 B (1 at 1.65 and 4 at 1.76 Å) and 4 Pr at 3.04 Å.", "Formation energy: −0.497 eV per atom, from double hcp Pr (space group P6_3/mmc) and α-rhombohedral B (space group R-3m).", "Magnetism: no moments survive from a start with parallel spins. Pr's 4f moment is left out, since its 4f electrons are held in the core.", "Band gap (optB86b-vdW): none, so it is a metal. The density of states at the Fermi level, averaged over about 0.1 eV, is 0.11 per eV per atom."]}, "run_times": {"this_calculation": ["VASP, optB86b-vdW single point, 2 runs (7 atoms): 14 s (5×5×5 k-mesh, spin-polarised, light settings) and 1.7 min (686 k-points) on 16 vCPUs (AMD EPYC).", "The learned potential PET-OMat, finite-difference Hessian to precondition DFT's relaxation (7 atoms): 12 s on 4 vCPUs (AMD EPYC).", "VASP, optB86b-vdW relaxation (7 atoms, 7×7×7 k-mesh, 3 steps): 2.2 min on 16 vCPUs (AMD EPYC).", "VASP, optB86b-vdW single point with band energies (7 atoms, 686 k-points, bands at 78 k-points): 22 s on 16 vCPUs (AMD EPYC).", "Together these used 73 vCPU-minutes."]}}